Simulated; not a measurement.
{"formula": "Ca2Hf3O8", "space_group": "C2/m", "property": "effective masses", "method": {"name": "r²SCAN without spin–orbit coupling or phonons, as the bare bands' conductivity masses, averaged over each edge's carriers at 300 K", "program": "The DFT code and BoltzTraP2 26.3.1", "known_error": "In our tests against HSE06 with spin–orbit coupling, r²SCAN's mean masses were 8% off for the electrons of 12 semiconductors and 13% off for the holes of nine, which were mostly too light."}, "notes": ["A carrier's mass is the harmonic mean over directions.", "The distance to the next band is the least at one k-point, among the states within 0.1 eV of the edge.", "Coordinates of k are in the reciprocal axes of the conventional cell.", "The remaining notes are on the crystal's structure and ground state.", "The gap in r²SCAN is typically 20 to 30% too narrow, by our tests."], "caution": "The crystal's structure or ground state is in some doubt; see the notes after the results.", "structure": {"cell": {"a": 11.298, "b": 6.449, "c": 5.379, "beta": 110.98}, "sites": [["Ca", "4i", 0.2796, 0, 0.8479], ["Hf", "2a", 0, 0, 0], ["Hf", "4h", 0, 0.2639, 0.5], ["O", "4i", 0.1012, 0, 0.4127], ["O", "4i", 0.396, 0, 0.5654], ["O", "8j", 0.1099, 0.2192, 0.8969]], "relaxed_in": "r²SCAN", "starting_structure": "a calculated one, made by putting other elements into a structure from the Materials Project or the Crystallography Open Database and relaxing it with the learned potential PET-OMat"}, "values": {"electron_mass_mₑ": 1.0, "electron_masses_by_direction_mₑ": {"at 7° from c": 0.65, "along b": 1.0, "at 7° from the normal to the bc plane": 2.4}, "electron_density_of_states_mass_mₑ": 1.1, "effective_density_of_conduction_states_at_300_K_per_cm3": 3e+19, "conduction_bottom_at": "zone-boundary point k = (0, 0, 0.5)", "distance_to_the_next_conduction_band_eV": 0.33, "hole_mass_mₑ": 2.8, "hole_masses_by_direction_mₑ": {"along a": 1.8, "along b": 2.8, "normal to the ab plane": 6.0}, "hole_density_of_states_mass_mₑ": 6.8, "effective_density_of_valence_states_at_300_K_per_cm3": 4.4e+20, "valence_top_at": "near k = (0, 0.55, 0)", "distance_to_the_next_valence_band_eV": 0.11}, "ground_state": {"method": "r²SCAN", "program": "dft", "energy_above_hull_meV_per_atom": 62, "magnetic_order": "none"}, "notes_on_the_results": {"notes": ["The remaining notes are on the crystal's structure and ground state.", "Learned potentials relaxed some other structures of this formula and put them higher, and DFT didn't calculate them, so one may still be lower."]}, "run_times": {"this_property": ["r²SCAN single point with band energies, 5 runs (13 atoms, 60 k-points): from 8 s (bands at 94 k-points) to 20 s (bands at 320 k-points) on 16 vCPUs (AMD EPYC), summing to 60 s.", "r²SCAN single point with band energies (13 atoms, 60 k-points, bands at 1 k-point): 7 s on 4 vCPUs (Intel Xeon).", "BoltzTraP2, band interpolation and Boltzmann transport (13 atoms, 6 bands, 616 irreducible k-points): 7 s on 4 vCPUs (Intel Xeon).", "Together these used 17 vCPU-minutes."]}}